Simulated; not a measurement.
{"material": "amorphous SiO₂/largely crystalline HfO₂ with an oxide layer of Te, at 10.9×10¹⁴ cations/cm²", "family": "thinner and thicker dipole layers between amorphous silica and largely crystalline hafnia", "design": {"dopant": "Te", "codopant": null, "share": 50, "cations": 12}, "added_cations_1e14_per_cm2": {"Te": 10.88}, "method": "Learned potentials made this structure. NEP89 quenched the two films, and PET-MAD relaxed them, and then, with every mass set to 25 u, melted the middle of the stack at 5000 K, held it at 3200 K for 4.5 ps, cooled it to 1400 K in 9 ps and then to 100 K, and relaxed it. r²SCAN at 500 eV (PAW, Γ point, dipole correction) then relaxed it for up to 12 steps, towards 0.12 eV/Å. Atoms tagged 0 stayed where the potentials put them, and those tagged 2 moved as one body. The undoped stacks' and crystalline oxides' values were calculated beforehand in the DFT code, with the same PAW files. A threshold shift is the vacuum step of a blank, which is the same stack with a layer of HfO₂, less this stack's. The blank's layer has as many cations as this one. What HSE06 adds to the blank is taken from a blank with eight. No cell was tested for whether bonds still join the silica to the hafnia.", "check_against_measurements": "At this dose the method failed its check. With La, Al and Y, mean shifts from the blank were 0.37 V off, where predicting no shift gives 0.29, though the three came out in the measured order. From the stack with no layer, which wasn't the check's zero, they were 0.20 V off. The measured values were interpolated or scaled from other doses, and the other elements and quantities are unchecked at this one. No measured shift was compared for Te.", "limits": "There is no silicon channel, gate metal or fixed charge, and the layer was put at the interface by hand. The potentials have no explicit long-range electrostatics. PET-MAD's energies favour large dipoles more than r²SCAN's do, so it probably exaggerates differences between layers. The slab's free faces can set its gap. The melt's height is fixed by an assumed volume for each oxide, which the added thickness mostly repeats.", "note": "This is one small glass. Its step scatters from glass to glass by 0.6 to 1.2 V, depending on the layer, so only the mean of many is a prediction. A state's shares are as the DFT code divides it among the atoms, and another division would give other shares.", "zero_of_the_shifts": "The blank only adds HfO₂ to HfO₂, which should shift nothing, yet its vacuum step lies 0.41 ± 0.05 V from that of the stack with no layer, for an unknown cause. So the zero of these shifts is unsure by about that much, and those from the blank were mostly more negative than the measured ones.", "threshold_shift_of_all_cells_V": {"mean": -0.941, "standard_error": 0.08, "cells": 128, "mean_from_the_stack_with_no_layer": -0.531}, "r2SCAN": {"vacuum_step_hafnia_less_silica_eV": 0.951, "slab_gap_eV": 1.935, "highest_filled_state_shares": {"O": 0.96, "Si": 0.0, "Hf": 0.04, "Te": 0.0}, "lowest_empty_state_shares": {"O": 0.44, "Si": 0.01, "Hf": 0.01, "Te": 0.54}, "threshold_shift_V": -2.699, "largest_force_left_eV_per_angstrom": 0.093, "dopants": {"Te": {"effective_coordination_number": 3.15, "oxygen_bond_angstrom": 1.907, "share_of_its_oxygens_on_Si": 0.41, "share_of_its_oxygens_on_Hf": 0.41}}, "Si_O_Si_bridges": 37, "oxygens_on_one_Si": 22, "O_O_bonds": 0}, "structure_from_the_learned_potentials": {"cell_angstrom": [10.5, 10.5, 32.0], "elements": "O Si O O O Si Si Si Si O O Si O O O O Si O O O O O O Si O Si O O O O O Si O O O O Si O O Si O O Si O Si Si O O O Si Si Si Si O Si Si O Si O O O Si Si O O O O O O O O O O Hf O O O Hf Hf Hf O O O Hf O O O O Hf Hf Hf Hf O Hf Hf O O O O O Hf Hf O O O Hf Hf Hf O O O O O O O Hf O O O O O O O Hf O O Hf Hf Hf O O Hf O O O O Hf O O O O O O Hf O O Te O Te O O Te O Te O Te O O O O Te O Te O O O O O O Te Te O O O O O Te Te Te O", "tags": "100111011111110000011000110101110111101010111000010100011101000001110001222211122121211111112122112221212221222211121112211212122111221122112212111111111111111111111111111111111111", "positions_angstrom": [[1.062, 0.281, 12.587], [4.524, 10.298, 5.882], [1.972, 4.996, 6.428], [3.561, 0.052, 9.993], [7.461, 6.227, 15.028], [8.272, 3.718, 11.869], [3.104, 3.962, 6.998], [8.522, 2.258, 17.683], [6.651, 8.994, 12.584], [0.803, 8.655, 10.345], [5.117, 8.798, 12.097], [3.895, 2.697, 13.268], [7.301, 4.549, 10.864], [1.299, 4.26, 10.145], [4.598, 0.019, 7.52], [3.506, 0.895, 5.219], [0.924, 6.164, 6.893], [7.426, 4.479, 6.275], [9.435, 8.549, 8.592], [10.174, 8.502, 13.086], [6.926, 8.81, 14.162], [1.912, 10.171, 6.824], [0.801, 6.593, 8.462], [9.848, 1.529, 6.226], [3.566, 2.321, 14.802], [0.326, 5.186, 11.085], [3.828, 8.836, 5.658], [3.693, 6.207, 13.49], [4.62, 3.964, 6.331], [0.806, 10.491, 15.486], [3.544, 2.638, 10.106], [10.443, 7.575, 9.443], [3.237, 8.404, 8.177], [8.194, 2.167, 11.489], [2.641, 3.797, 13.069], [1.345, 5.913, 12.161], [4.282, 1.337, 10.715], [7.57, 10.186, 7.475], [9.805, 4.175, 11.782], [2.565, 8.672, 6.702], [5.436, 3.046, 17.598], [9.697, 3.078, 6.633], [2.853, 5.338, 12.487], [7.286, 7.789, 11.596], [0.813, 6.083, 16.85], [2.15, 1.126, 6.102], [9.974, 0.565, 7.539], [9.91, 5.659, 6.509], [6.497, 2.114, 6.862], [2.917, 4.113, 9.94], [7.138, 0.727, 6.292], [7.426, 0.882, 10.884], [8.919, 4.444, 6.981], [8.658, 4.427, 8.6], [4.135, 9.626, 8.805], [7.274, 4.98, 9.298], [5.498, 8.865, 9.37], [10.451, 9.246, 19.698], [6.092, 4.233, 8.477], [3.912, 1.388, 12.3], [2.488, 2.455, 6.998], [8.942, 10.105, 8.358], [6.124, 3.7, 6.934], [1.508, 7.546, 6.219], [8.492, 1.073, 5.447], [6.96, 6.569, 9.262], [8.44, 0.257, 9.776], [9.93, 6.408, 10.467], [3.309, 4.565, 8.463], [6.03, 0.002, 5.346], [0.724, 1.404, 5.369], [3.578, 5.132, 11.028], [3.604, 2.656, 24.963], [5.355, 3.772, 25.244], [0.108, 5.182, 24.763], [5.348, 5.143, 26.713], [1.651, 6.323, 22.754], [5.884, 2.722, 19.725], [7.095, 8.497, 22.565], [7.107, 1.189, 26.354], [7.105, 10.432, 24.772], [5.795, 4.27, 15.383], [1.854, 10.393, 26.726], [3.391, 7.461, 22.77], [7.102, 7.906, 24.955], [0.53, 2.469, 14.334], [1.351, 1.869, 19.406], [7.324, 10.392, 12.154], [5.169, 6.653, 20.334], [3.441, 3.83, 21.97], [4.998, 5.212, 17.142], [0.226, 7.77, 22.6], [3.593, 5.183, 24.763], [2.199, 3.778, 18.85], [8.858, 3.771, 25.247], [8.851, 5.146, 26.714], [1.263, 2.751, 17.107], [6.017, 1.755, 21.493], [8.86, 10.393, 26.724], [5.355, 10.394, 26.727], [5.352, 9.024, 25.254], [7.023, 4.739, 22.54], [3.602, 10.432, 24.77], [4.159, 5.738, 21.846], [0.107, 2.656, 24.965], [3.598, 6.434, 26.348], [1.855, 3.773, 25.251], [0.231, 4.62, 22.38], [0.106, 10.434, 24.766], [0.101, 7.908, 24.958], [5.358, 2.336, 26.774], [1.847, 7.586, 26.778], [8.784, 4.029, 23.105], [5.225, 8.638, 23.203], [7.066, 9.571, 20.931], [3.606, 1.187, 26.354], [3.076, 0.884, 17.463], [9.886, 0.178, 20.339], [9.231, 3.746, 17.76], [1.858, 2.336, 26.781], [5.353, 7.584, 26.776], [3.69, 9.361, 15.916], [4.808, 0.642, 19.564], [7.1, 6.436, 26.343], [5.276, 3.463, 12.96], [7.098, 5.182, 24.759], [1.001, 0.743, 17.409], [8.853, 9.024, 25.25], [0.107, 1.185, 26.354], [1.731, 4.336, 20.754], [7.7, 2.202, 16.243], [1.974, 3.498, 15.454], [7.109, 2.657, 24.96], [8.848, 7.586, 26.775], [6.576, 4.412, 20.56], [1.863, 3.631, 23.17], [1.851, 9.024, 25.251], [3.6, 7.907, 24.964], [3.219, 4.289, 16.928], [7.583, 2.048, 18.946], [1.852, 5.144, 26.725], [8.856, 2.337, 26.781], [8.97, 8.764, 23.128], [0.101, 6.438, 26.348], [9.703, 6.224, 21.858], [3.305, 1.709, 21.857], [8.741, 5.469, 18.418], [7.016, 5.435, 17.762], [5.676, 7.395, 10.579], [5.347, 3.829, 23.089], [4.006, 8.108, 20.944], [0.667, 1.4, 21.146], [10.07, 2.866, 21.306], [5.819, 2.048, 16.027], [6.788, 6.686, 21.891], [10.35, 0.772, 14.061], [7.496, 8.511, 16.864], [1.76, 7.428, 16.704], [5.747, 0.318, 17.058], [1.959, 8.835, 23.133], [4.198, 9.963, 17.792], [1.03, 5.353, 18.265], [4.651, 0.447, 21.517], [4.477, 6.783, 16.006], [7.798, 4.032, 13.394], [1.062, 5.278, 15.466], [9.077, 8.428, 19.265], [9.556, 1.066, 17.541], [0.922, 9.567, 18.468], [1.235, 8.839, 12.234], [6.23, 5.097, 13.749], [4.249, 5.865, 18.825], [5.895, 1.267, 10.417], [9.659, 6.428, 16.952], [3.953, 3.411, 19.91], [6.345, 7.828, 19.12], [3.046, 7.708, 15.249], [8.255, 7.907, 15.304], [7.404, 9.347, 18.99], [0.694, 8.424, 20.809]]}, "structure_after_r2SCAN": {"cell_angstrom": [10.5, 10.5, 32.0], "elements": "O Si O O O Si Si Si Si O O Si O O O O Si O O O O O O Si O Si O O O O O Si O O O O Si O O Si O O Si O Si Si O O O Si Si Si Si O Si Si O Si O O O Si Si O O O O O O O O O O Hf O O O Hf Hf Hf O O O Hf O O O O Hf Hf Hf Hf O Hf Hf O O O O O Hf Hf O O O Hf Hf Hf O O O O O O O Hf O O O O O O O Hf O O Hf Hf Hf O O Hf O O O O Hf O O O O O O Hf O O Te O Te O O Te O Te O Te O O O O Te O Te O O O O O O Te Te O O O O O Te Te Te O", "tags": "100111011111110000011000110101110111101010111000010100011101000001110001222211122121211111112122112221212221222211121112211212122111221122112212111111111111111111111111111111111111", "positions_angstrom": [[1.009, 0.05, 12.713], [4.524, 10.298, 5.882], [1.972, 4.996, 6.428], [3.507, 0.04, 9.954], [7.382, 6.009, 15.017], [8.243, 3.663, 11.853], [3.104, 3.962, 6.998], [8.524, 1.762, 17.69], [6.743, 8.914, 12.617], [0.774, 8.609, 10.414], [5.196, 8.689, 12.162], [3.812, 2.517, 13.264], [7.289, 4.538, 10.862], [1.289, 4.23, 10.12], [4.598, 0.019, 7.52], [3.506, 0.895, 5.219], [0.924, 6.164, 6.893], [7.426, 4.479, 6.275], [9.435, 8.549, 8.592], [10.208, 8.234, 13.167], [7.095, 8.677, 14.171], [1.912, 10.171, 6.824], [0.801, 6.593, 8.462], [9.848, 1.529, 6.226], [3.489, 2.074, 14.77], [0.31, 5.128, 11.087], [3.828, 8.836, 5.658], [3.656, 5.988, 13.58], [4.62, 3.964, 6.331], [0.943, 10.156, 15.578], [3.549, 2.616, 10.091], [10.434, 7.561, 9.462], [3.237, 8.404, 8.177], [8.168, 2.134, 11.407], [2.58, 3.608, 13.003], [1.327, 5.798, 12.195], [4.251, 1.294, 10.7], [7.57, 10.186, 7.475], [9.776, 4.123, 11.767], [2.565, 8.672, 6.702], [5.464, 2.607, 17.678], [9.697, 3.078, 6.633], [2.82, 5.17, 12.529], [7.363, 7.791, 11.532], [0.816, 5.681, 17.082], [2.15, 1.126, 6.102], [9.974, 0.565, 7.539], [9.91, 5.659, 6.509], [6.497, 2.114, 6.862], [2.914, 4.09, 9.941], [7.138, 0.727, 6.292], [7.398, 0.826, 10.89], [8.919, 4.444, 6.981], [8.658, 4.427, 8.6], [4.135, 9.626, 8.805], [7.274, 4.98, 9.302], [5.48, 8.865, 9.407], [10.465, 8.792, 19.839], [6.092, 4.233, 8.477], [3.84, 1.237, 12.26], [2.488, 2.455, 6.998], [8.942, 10.105, 8.358], [6.124, 3.7, 6.934], [1.508, 7.546, 6.219], [8.492, 1.073, 5.447], [6.973, 6.567, 9.244], [8.413, 0.194, 9.785], [9.933, 6.363, 10.46], [3.309, 4.565, 8.463], [6.03, 0.002, 5.346], [0.724, 1.404, 5.369], [3.559, 5.081, 11.056], [3.616, 1.914, 25.133], [5.366, 3.03, 25.415], [0.119, 4.44, 24.933], [5.359, 4.401, 26.884], [1.655, 5.681, 22.937], [5.925, 2.179, 19.838], [7.107, 7.815, 22.8], [7.118, 0.447, 26.524], [7.116, 9.69, 24.942], [5.784, 3.949, 15.412], [1.865, 9.651, 26.896], [3.422, 6.808, 22.94], [7.113, 7.164, 25.125], [0.486, 2.151, 14.476], [1.381, 1.388, 19.527], [7.318, 10.365, 12.191], [5.248, 5.924, 20.549], [3.476, 3.159, 22.206], [5.005, 4.775, 17.243], [0.245, 7.167, 22.75], [3.604, 4.441, 24.933], [2.292, 3.316, 19.05], [8.869, 3.029, 25.418], [8.862, 4.404, 26.885], [1.302, 2.312, 17.256], [6.112, 1.112, 21.543], [8.871, 9.651, 26.894], [5.366, 9.652, 26.898], [5.363, 8.282, 25.425], [7.056, 4.054, 22.758], [3.613, 9.69, 24.941], [4.198, 5.066, 22.06], [0.118, 1.914, 25.135], [3.609, 5.692, 26.518], [1.866, 3.031, 25.421], [0.241, 4.038, 22.589], [0.118, 9.692, 24.937], [0.112, 7.166, 25.128], [5.37, 1.594, 26.944], [1.858, 6.844, 26.948], [8.813, 3.346, 23.275], [5.226, 7.979, 23.37], [7.122, 8.902, 21.139], [3.617, 0.445, 26.524], [3.13, 0.41, 17.55], [9.893, -0.267, 20.443], [9.226, 3.25, 17.787], [1.869, 1.594, 26.951], [5.364, 6.842, 26.946], [3.693, 8.92, 15.964], [4.822, 0.032, 19.651], [7.111, 5.694, 26.514], [5.208, 3.266, 12.962], [7.109, 4.44, 24.929], [1.049, 0.314, 17.584], [8.864, 8.282, 25.421], [0.118, 0.443, 26.525], [1.814, 3.759, 20.936], [7.674, 1.728, 16.255], [1.954, 3.133, 15.634], [7.12, 1.915, 25.13], [8.859, 6.844, 26.945], [6.591, 3.845, 20.697], [1.846, 2.918, 23.308], [1.862, 8.282, 25.421], [3.611, 7.165, 25.134], [3.267, 3.814, 17.034], [7.588, 1.515, 18.947], [1.863, 4.402, 26.895], [8.867, 1.595, 26.951], [8.984, 8.076, 23.305], [0.112, 5.696, 26.518], [9.728, 5.612, 21.994], [3.393, 1.044, 21.998], [8.716, 4.924, 18.527], [7.049, 4.916, 17.765], [5.718, 7.388, 10.601], [5.383, 3.1, 23.239], [4.118, 7.416, 21.101], [0.647, 0.951, 21.259], [10.055, 2.409, 21.315], [5.797, 1.62, 16.114], [6.819, 6.002, 22.154], [10.362, 0.437, 14.271], [7.306, 8.08, 16.936], [1.714, 7.06, 16.971], [5.758, -0.08, 17.095], [1.992, 8.17, 23.276], [4.263, 9.496, 17.839], [1.087, 4.874, 18.439], [4.736, -0.176, 21.616], [4.335, 6.35, 16.189], [7.746, 3.875, 13.378], [1.131, 4.954, 15.656], [9.116, 8.007, 19.285], [9.59, 0.602, 17.483], [0.985, 9.151, 18.655], [1.24, 8.655, 12.316], [6.147, 4.846, 13.814], [4.286, 5.193, 19.008], [5.864, 1.192, 10.413], [9.654, 5.943, 17.145], [4.007, 2.786, 20.088], [6.544, 7.049, 19.359], [2.909, 7.285, 15.44], [8.202, 7.624, 15.422], [7.347, 8.711, 19.232], [0.63, 7.926, 20.968]]}, "run_times": ["melt and quench of 2 cells with the learned potential PET-MAD, 64 runs (180 atoms): 2,871 to 10,060 s each on 4 vCPUs (AMD EPYC, Intel Xeon).", "r²SCAN relaxation, 128 runs (180 atoms): 181 to 1,734 s each on 16 vCPUs (AMD EPYC, Intel Xeon).", "HSE06 single point, 4 runs (180 atoms): 1,315 to 2,470 s each on 16 vCPUs (Intel Xeon)."]}